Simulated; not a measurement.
{"series": "HCl through openings in monolayer h-BN", "what_changes": "the opening", "about": "These values are gathered from the members' own records, and the series may have further members that aren't given here. A pair of members is compared in the methods that have both. The methods disagree on it if two put it in opposite orders, each by more than any stated margin, and it's otherwise too close to tell if one is within that margin. Signs are counted likewise. A percentage is null where the mean size is within the margin. Agreement between methods doesn't show that they're right.", "quantities": [{"quantity": "the highest saddle on the lowest way through that was found, over the free gas and the empty sheet (negative where it's no barrier to a molecule that comes from the gas), in eV", "methods_and_checks": ["Plane-wave PAW DFT in VASP 6.6.1, on a neutral, free-standing sheet. r²SCAN+rVV10 (in TaS₂ and NbS₂, rev-vdW-DF2) relaxed the minima and paths, which the learned potential PET-MAD-S 1.6 proposed, and the other functionals are single points at its structures. Energies are static, with no zero-point terms. This kind missed four of its five marks against measurements, in r²SCAN+rVV10, one of them only for want of two rates. The barriers out of bilayer silica's cage for Ar, Kr and Xe are 1% under, 11% over and 22% over those that we infer from release temperatures on Ru (Zhong et al., Adv. Funct. Mater. 29, 1806583), so their rise from Ar to Xe is 57% too steep. Ten wells on graphene are 19% deeper in all than values scaled from graphite's, and neon's twice as deep. Three wells' heights are within 4%. Of twelve measured limits on rates through perfect sheets, ten are met, and for two we have no rate. We found no measured barrier for a known vacancy, boundary or hole, so those are unchecked. The search can miss a lower path or minimum. Eight random cases were searched again, harder and from another seed: seven gave the same within 2 meV, and one a top 16% higher. In cells 1.8 times as large, three cases on graphene and h-BN had tops and wells within 7%. The other functionals are at the main one's lattice constant, so part of their spread is strain. In graphene and h-BN, RPBE gains about 0.8 eV for each Å by which the sheet's bonds lengthen in all, which can be most of a low barrier, and rev-vdW-DF2 a third of that. On the chalcogenides that turns the relaxations' noise into up to 0.01 eV, or all of helium's well. "], "members": [{"member": "a four-atom hole (one N and its three neighbours) whose 6 rim atoms are replaced by O", "r²SCAN+rVV10": 1.59, "HSE06+D3(BJ)": 1.69, "rev-vdW-DF2": 1.61, "RPBE+D3(0)": 1.85}, {"member": "a six-atom hole (one ring) whose 6 rim atoms each carry one H", "note": "At the top the sheet's bonds are 0.45 Å longer in all than when it is empty. By a fit across our cases, that alone lowers RPBE+D3(0)'s value by about 0.4 eV, as the sheet isn't at its own lattice constant, so the spread here isn't that of the fully relaxed methods.", "r²SCAN+rVV10": 1.81, "HSE06+D3(BJ)": 1.92, "rev-vdW-DF2": 1.71, "RPBE+D3(0)": 1.61}, {"member": "a triangular nine-atom hole (six B and three N) whose 9 rim atoms each carry one H", "note": "There is no barrier to give, as the learned potential found no way on which the gas came through whole and left the sheet's atoms in their places. DFT didn't test that. The search met a minimum in which the gas has broken, 0.55 eV under the free gas in r²SCAN+rVV10, which includes any change in the sheet's own form. In it, Cl has no bond to the sheet. The barrier to that wasn't calculated."}, {"member": "a ten-atom hole (two fused rings) whose 8 rim atoms each carry one H", "note": "At the top the sheet's bonds are 0.49 Å longer in all than when it is empty. By a fit across our cases, that alone lowers RPBE+D3(0)'s value by about 0.4 eV, as the sheet isn't at its own lattice constant, so the spread here isn't that of the fully relaxed methods.", "r²SCAN+rVV10": 0.187, "HSE06+D3(BJ)": 0.304, "rev-vdW-DF2": 0.116, "RPBE+D3(0)": -0.068}, {"member": "a 13-atom hole (the three rings about one B) whose 9 rim atoms each carry one H", "note": "In r²SCAN+rVV10 the top lies under the free gas, so it's a barrier only to a molecule that has settled in a well. At the top the sheet's bonds are 0.09 Å longer in all than when it is empty. By a fit across our cases, that alone lowers RPBE+D3(0)'s value by about 0.1 eV, as the sheet isn't at its own lattice constant, so the spread here isn't that of the fully relaxed methods.", "r²SCAN+rVV10": -0.188, "HSE06+D3(BJ)": -0.156, "rev-vdW-DF2": -0.173, "RPBE+D3(0)": -0.24}, {"member": "a 16-atom hole (four rings, fused as in pyrene) whose 10 rim atoms each carry one H", "note": "In r²SCAN+rVV10 the path's images show no hump of over 0.02 eV, so no saddle was climbed. At the sheet's middle they still lie 0.04 eV over the relaxed well, on the quicker settings, so a gas that has settled there may meet a barrier of about that size."}, {"member": "a triangular 16-atom hole (ten B and six N) whose 12 rim atoms are replaced by O", "note": "In r²SCAN+rVV10 the top lies under the free gas, so it's a barrier only to a molecule that has settled in a well.", "r²SCAN+rVV10": -0.212, "HSE06+D3(BJ)": -0.215, "rev-vdW-DF2": -0.203, "RPBE+D3(0)": -0.209}], "agreement": {"margin": 0.05, "all methods": {"on_each_member's_sign": {"agree": 4, "disagree": 1}, "on_each_pair's_order": {"agree": 8, "disagree": 1, "too_close_to_tell": 1}}, "HSE06+D3(BJ) against r²SCAN+rVV10": {"on_each_member's_sign": {"agree": 5, "disagree": 0}, "on_each_pair's_order": {"agree": 9, "disagree": 0, "too_close_to_tell": 1}, "mean_difference": 0.0712, "mean_absolute_difference_as_percent_of_the_mean_size": 9.1, "mean_absolute_difference_in_changes_between_members_as_percent_of_their_mean_size": 5.5}, "rev-vdW-DF2 against r²SCAN+rVV10": {"on_each_member's_sign": {"agree": 5, "disagree": 0}, "on_each_pair's_order": {"agree": 9, "disagree": 0, "too_close_to_tell": 1}, "mean_difference": -0.0254, "mean_absolute_difference_as_percent_of_the_mean_size": 5.4, "mean_absolute_difference_in_changes_between_members_as_percent_of_their_mean_size": 5.6}, "RPBE+D3(0) against r²SCAN+rVV10": {"on_each_member's_sign": {"agree": 4, "disagree": 1}, "on_each_pair's_order": {"agree": 8, "disagree": 1, "too_close_to_tell": 1}, "mean_difference": -0.0488, "mean_absolute_difference_as_percent_of_the_mean_size": 19.3, "mean_absolute_difference_in_changes_between_members_as_percent_of_their_mean_size": 21.2}}}, {"quantity": "the lowest unbonded minimum that was found at the opening before any hump of the way through, from above, over the free gas and the empty sheet (negative where it binds), in eV", "methods_and_checks": ["Plane-wave PAW DFT in VASP 6.6.1, on a neutral, free-standing sheet. r²SCAN+rVV10 (in TaS₂ and NbS₂, rev-vdW-DF2) relaxed the minima and paths, which the learned potential PET-MAD-S 1.6 proposed, and the other functionals are single points at its structures. Energies are static, with no zero-point terms. This kind missed four of its five marks against measurements, in r²SCAN+rVV10, one of them only for want of two rates. The barriers out of bilayer silica's cage for Ar, Kr and Xe are 1% under, 11% over and 22% over those that we infer from release temperatures on Ru (Zhong et al., Adv. Funct. Mater. 29, 1806583), so their rise from Ar to Xe is 57% too steep. Ten wells on graphene are 19% deeper in all than values scaled from graphite's, and neon's twice as deep. Three wells' heights are within 4%. Of twelve measured limits on rates through perfect sheets, ten are met, and for two we have no rate. We found no measured barrier for a known vacancy, boundary or hole, so those are unchecked. The search can miss a lower path or minimum. Eight random cases were searched again, harder and from another seed: seven gave the same within 2 meV, and one a top 16% higher. In cells 1.8 times as large, three cases on graphene and h-BN had tops and wells within 7%. The other functionals are at the main one's lattice constant, so part of their spread is strain. In graphene and h-BN, RPBE gains about 0.8 eV for each Å by which the sheet's bonds lengthen in all, which can be most of a low barrier, and rev-vdW-DF2 a third of that. On the chalcogenides that turns the relaxations' noise into up to 0.01 eV, or all of helium's well. "], "members": [{"member": "a four-atom hole (one N and its three neighbours) whose 6 rim atoms are replaced by O", "r²SCAN+rVV10": -0.39, "HSE06+D3(BJ)": -0.36, "rev-vdW-DF2": -0.35, "RPBE+D3(0)": -0.34}, {"member": "a six-atom hole (one ring) whose 6 rim atoms each carry one H", "r²SCAN+rVV10": -0.256, "HSE06+D3(BJ)": -0.215, "rev-vdW-DF2": -0.251, "RPBE+D3(0)": -0.279}, {"member": "a triangular nine-atom hole (six B and three N) whose 9 rim atoms each carry one H", "r²SCAN+rVV10": -0.47, "HSE06+D3(BJ)": -0.44, "rev-vdW-DF2": -0.45, "RPBE+D3(0)": -0.45}, {"member": "a ten-atom hole (two fused rings) whose 8 rim atoms each carry one H", "r²SCAN+rVV10": -0.242, "HSE06+D3(BJ)": -0.207, "rev-vdW-DF2": -0.243, "RPBE+D3(0)": -0.294}, {"member": "a 13-atom hole (the three rings about one B) whose 9 rim atoms each carry one H", "r²SCAN+rVV10": -0.295, "HSE06+D3(BJ)": -0.288, "rev-vdW-DF2": -0.252, "RPBE+D3(0)": -0.274}, {"member": "a 16-atom hole (four rings, fused as in pyrene) whose 10 rim atoms each carry one H", "r²SCAN+rVV10": -0.257, "HSE06+D3(BJ)": -0.241, "rev-vdW-DF2": -0.244, "RPBE+D3(0)": -0.287}, {"member": "a triangular 16-atom hole (ten B and six N) whose 12 rim atoms are replaced by O", "r²SCAN+rVV10": -0.33, "HSE06+D3(BJ)": -0.29, "rev-vdW-DF2": -0.3, "RPBE+D3(0)": -0.31}], "agreement": {"margin": 0.02, "all methods": {"on_each_member's_sign": {"agree": 7, "disagree": 0}, "on_each_pair's_order": {"agree": 13, "disagree": 0, "too_close_to_tell": 8}}, "HSE06+D3(BJ) against r²SCAN+rVV10": {"on_each_member's_sign": {"agree": 7, "disagree": 0}, "on_each_pair's_order": {"agree": 17, "disagree": 0, "too_close_to_tell": 4}, "mean_difference": 0.0284, "mean_absolute_difference_as_percent_of_the_mean_size": 8.9, "mean_absolute_difference_in_changes_between_members_as_percent_of_their_mean_size": 15.1}, "rev-vdW-DF2 against r²SCAN+rVV10": {"on_each_member's_sign": {"agree": 7, "disagree": 0}, "on_each_pair's_order": {"agree": 15, "disagree": 0, "too_close_to_tell": 6}, "mean_difference": 0.0214, "mean_absolute_difference_as_percent_of_the_mean_size": 6.8, "mean_absolute_difference_in_changes_between_members_as_percent_of_their_mean_size": 21.4}, "RPBE+D3(0) against r²SCAN+rVV10": {"on_each_member's_sign": {"agree": 7, "disagree": 0}, "on_each_pair's_order": {"agree": 14, "disagree": 0, "too_close_to_tell": 7}, "mean_difference": 0.000857, "mean_absolute_difference_as_percent_of_the_mean_size": 9.6, "mean_absolute_difference_in_changes_between_members_as_percent_of_their_mean_size": 44.0}}}]}